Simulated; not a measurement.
{"formula": "C8H7NdO9", "space_group": "P-1", "property": "surface energy and band edges", "of": {"face": "(0 0 1)", "termination": "O (out of HO), with O at 0.34 Å, half a plane of C at 0.78 Å, H at 1.09 Å, H (out of HO) at 1.58 Å and HO at 1.93 Å beneath it as cut"}, "method": {"name": "r²SCAN+rVV10 on a slab, with HSE06 for the band edges that are marked so", "program": "our DFT code", "known_error": "In our tests on ten faces, ionisation energies were on average 0.4 eV off in HSE06 and 0.8 in r²SCAN, and up to 1.1 and 1.7 too low (MgO), and seven faces' affinities 0.3 and 0.4 eV off on average, and up to 0.9 and 1.2; the surface energy is untested."}, "notes": ["The band edges are the crystal's own, and leave out the face's states in the gap.", "The cut isn't flat, but goes round some atoms.", "The cut breaks 3.6 Nd–O (2.48 Å) bonds per nm², for the two new faces together.", "The band edges leave out the 4f levels of Nd, which may really lie in the gap and set the ionisation energy or the affinity.", "The slab is bare and stoichiometric. A learned potential (PET-OMat) chose its cut and starting positions, from which r²SCAN+rVV10 relaxed it, with its middle held. A reconstruction may have been missed.", "The remaining notes are on the crystal's structure and ground state.", "Nd is calculated as trivalent, with its 4f electrons held in the core, so their moment and levels are left out. Its PAW file is pslibrary's, regenerated with an added f projector that was set by agreement with VASP.", "The gap in r²SCAN+rVV10 is usually too narrow, but the 4f levels that are left out, above all Pr's and Tb's, can really lie inside a wide gap, and make the real one narrower still."], "values": {"surface_energy_J_per_m2": 0.42, "ionisation_energy_eV": 9.06, "electron_affinity_eV": 4.28, "ionisation_energy_hse06_eV": 9.94, "electron_affinity_hse06_eV": 3.88, "gap_at_face_eV": 3.56, "filled_surface_states_above_valence_top_eV": 1.21, "tensile_surface_stress_averaged_over_directions_N_per_m": 0.3, "outer_atoms_move_out_from_slab_middle_A": {"O": -0.06}}, "structure": {"cell": {"a": 7.014, "b": 7.972, "c": 9.227, "alpha": 67.77, "beta": 86.26, "gamma": 83.59}, "sites": [["Nd", "2i", 0.2463, 0.0058, 0.3669], ["H", "2i", 0.0445, 0.6765, 0.2444], ["H", "2i", 0.2355, 0.6988, 0.038], ["H", "2i", 0.253, 0.4578, 0.9045], ["H", "2i", 0.3307, 0.0879, 0.8633], ["H", "2i", 0.3571, 0.4457, 0.5848], ["H", "2i", 0.4205, 0.7712, 0.7249], ["H", "2i", 0.422, 0.358, 0.1704], ["C", "2i", 0.0331, 0.1964, 0.9981], ["C", "2i", 0.0818, 0.2897, 0.8274], ["C", "2i", 0.1126, 0.6455, 0.7027], ["C", "2i", 0.2001, 0.4557, 0.7961], ["C", "2i", 0.2353, 0.1257, 0.6405], ["C", "2i", 0.2558, 0.1968, 0.7667], ["C", "2i", 0.3585, 0.3748, 0.712], ["C", "2i", 0.4383, 0.6578, 0.234], ["O", "2i", 0.0624, 0.3122, 0.2822], ["O", "2i", 0.0754, 0.0967, 0.6047], ["O", "2i", 0.1401, 0.7773, 0.9506], ["O", "2i", 0.1587, 0.102, 0.0896], ["O", "2i", 0.2319, 0.7511, 0.6148], ["O", "2i", 0.3232, 0.7563, 0.2853], ["O", "2i", 0.388, 0.0993, 0.5668], ["O", "2i", 0.3939, 0.5933, 0.1367], ["O", "2i", 0.4678, 0.2288, 0.2166]], "relaxed_in": "r²SCAN+rVV10", "starting_structure": "a measured one from the Crystallography Open Database", "slab": {"atoms": 150, "thickness_A": 25.6, "surface_cell": {"a": 7.01, "b": 7.97, "gamma": 83.6}}}, "ground_state": {"method": "r²SCAN+rVV10", "program": "our DFT code", "energy_above_hull_meV_per_atom": 126, "magnetic_order_without_4f_moments": "none"}, "run_times": {"this_property": ["The learned potential PET-OMat, first guess at the structure, which DFT may not use (50 atoms): 25 s on 4 vCPUs (AMD EPYC).", "The learned potential PET-OMat, screening and relaxations of candidate slabs, 4 runs: from 5.3 min (at most 128 atoms, 1 face) to 16 min (at most 200 atoms, 4 faces) on 16 vCPUs (AMD EPYC), summing to 45 min.", "Our DFT code, r²SCAN+rVV10 relaxation in a fixed cell, 6 runs (cell with vacuum): from 48 s (100 atoms, 9 k-points, 10 steps) to 2.4 min (100 atoms, 6 k-points, 23 steps) on 16 vCPUs (AMD EPYC), summing to 8.2 min.", "Our DFT code, r²SCAN+rVV10 single point, 12 runs: from 10 s (50 atoms, 3×3×3 k-mesh) to 44 s (150 atoms, 9 k-points, cell with vacuum) on 16 vCPUs (AMD EPYC), summing to 4.8 min.", "Our DFT code, r²SCAN+rVV10 single point with band energies, 5 runs: from 7 s (50 atoms, 12 k-points, bands at 1 k-point) to 82 s (150 atoms, 9 k-points, bands at 20 k-points, cell with vacuum) on 16 vCPUs (AMD EPYC), summing to 4.0 min.", "Our DFT code, HSE06 single point, 4 runs: from 2.2 min (50 atoms, 12 k-points) to 77 min (100 atoms, 4 k-points, cell with vacuum) on 16 vCPUs (AMD EPYC), summing to 3.5 h.", "Together these used 72 vCPU-hours.", "These runs were for 3 cuts of its faces together."]}}